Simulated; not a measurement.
{"formula": "K2PdHgH6", "space_group": "Fm-3m", "property": "electric field gradients and quadrupole couplings", "method": {"name": "r²SCAN", "program": "dft", "known_error": "In our tests on 74 crystals, 83 quadrupole couplings of various elements lay typically 10% from the measured ones, and within 25% four times in five, though small ones can be far off."}, "notes": ["The gradients are for atoms at rest. Vzz is the tensor's principal value of largest size. A coupling is the size of eQVzz/h, for the isotope's tabulated quadrupole moment Q (Stone, IAEA, INDC(NDS)-0833, 2021).", "Spin–orbit coupling is left out, which can move the gradients at and beside Hg. In our tests it moved some heavy elements' by next to nothing, and Bi's in Bi₂Se₃ by over half.", "Our tests had no ²H.", "The remaining notes are on the crystal's structure and ground state.", "The gap in r²SCAN is typically 20 to 30% too narrow, by our tests.", "With spin–orbit coupling a gap in r²SCAN is usually too narrow, so it needn't be nearer the real one than the gap without."], "values": {"sites": {"K": {"Vzz_1e21_V_per_m2": 0.0}, "Pd": {"Vzz_1e21_V_per_m2": 0.0}, "Hg": {"Vzz_1e21_V_per_m2": 0.0}, "H": {"Vzz_1e21_V_per_m2": 0.98, "asymmetry": 0.0, "Vzz_axis": "along ⟨100⟩ (towards a neighbouring Pd)", "isotope": "2H", "quadrupole_coupling_size_MHz": 0.068, "highest_NQR_line_MHz": 0.051}}}, "structure": {"cell": {"a": 8.337}, "sites": [["K", "8c", 0.25, 0.25, 0.25], ["Pd", "4a", 0, 0, 0], ["Hg", "4b", 0.5, 0.5, 0.5], ["H", "24e", 0.1972, 0, 0]], "relaxed_in": "r²SCAN", "starting_structure": "a calculated one from the Alexandria database"}, "ground_state": {"method": "r²SCAN", "program": "dft", "energy_above_hull_meV_per_atom": 35, "magnetic_order": "none"}, "notes_on_the_results": {"notes": ["Among the atoms of H, Vzz lies along 3 different directions."]}, "run_times": {"this_property": ["r²SCAN single point with electric field gradients (10 atoms, 7×7×7 k-mesh): 7 s on 4 vCPUs (Intel Xeon)."]}}